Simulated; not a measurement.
{"material": "amorphous Al₇₄Hf₁₆Lu₁₀ oxide", "family": "amorphous high-κ oxides", "design": {"base": "Al", "second": "Hf", "second_percent": 16, "third": "Lu", "third_percent": 10, "fourth": null, "fourth_percent": 0, "nitrogen": 0}, "nominal_atomic_percent": {"Al": 28.68, "Hf": 6.2, "Lu": 3.88, "O": 61.24}, "method": "One cell of this glass, which learned potentials quenched from the melt and DFT then relaxed. One cell's values scatter about the glass's. Springs kept the hot anions from pairing. So fast a quench leaves more disorder than a real glass has, and the composition may really crystallise or unmix. VASP then calculated the cells in r²SCAN+rVV10 at one k-point, without spin. A cell counts as relaxed if no force is over 0.15 eV/Å. A learned potential proposes how the ions follow a strain or a field, and directions in which it slides are pinned. That can leave one cell's modulus a fifth too high. The moduli are Voigt's averages, an upper bound. Neighbours are counted within 1.32 times the cation's usual distance to its three nearest anions, and their means are over the cations. The mean bond length averages each kind of bond's median. The formation energy is from the elements' crystals and molecules, whose runs had their own cutoff and k-meshes, with no correction. The electrons' responses are plain r²SCAN's. The spectrum is of independent electrons on a finer mesh, with the empty bands raised by HSE06's shift. Tauc's line is fitted where α is 30,000 to 200,000 per cm, and no gap is given where it ends well below the cells' lowest transitions. The index is at 633 nm, from ε∞ in a finite field, with that spectrum's dispersion.", "check_against_measurements": {"summary": "Against measurements on dense films and bulk glasses of oxides and oxynitrides, this method's mean error, and its root-mean-square error in a change, were: density 1% low and 5% (45 cases); Young's modulus 18% low and 21% (29 cases); index 1% high and 3% (34 cases); dielectric constant κ 3% low and 37% (76 cases); Tauc gap 13% low and 23% (31 cases, and 1 with no value). Over amorphous materials of all sorts, they were 1% high and 2% for 50 bond lengths, and 1% high and 13% for 53 coordination numbers. No formation energy or thermal conductivity was compared.", "properties": {"density": {"bar": "met", "least_change_taken_as_resolved": "12%"}, "Young's modulus": {"bar": "missed, with an error in a change of 21% (23% among films), against a bar of 11% and 64% for predicting no change", "least_change_taken_as_resolved": "26%"}, "refractive index": {"bar": "missed, with an error in a change of 4.1% among films, against a bar of 3.5% and 19% for predicting no change", "least_change_taken_as_resolved": "7%"}, "dielectric constant κ": {"bar": "missed, with an error in a change of 37% (45% among films), against a bar of 15% and 90% for predicting no change", "least_change_taken_as_resolved": "57%"}, "Tauc gap": {"bar": "missed, with an error in a change of 23%, against a bar of 9% and 39% for predicting no change", "least_change_taken_as_resolved": "26%"}, "mean bond length": {"bar": "missed, with an error in a change of 2.7% among films, against a bar of 2% and 22% for predicting no change", "least_change_taken_as_resolved": "4%"}, "mean coordination number": {"bar": "missed, with an error in a change of 13% (15% among films), against a bar of 10% and 69% for predicting no change", "least_change_taken_as_resolved": "17%"}}}, "atoms_in_the_cell": {"Al": 28, "Hf": 6, "Lu": 4, "O": 60}, "density_g_per_cm3": 5.133, "youngs_modulus_gpa": 138.929, "mean_coordination": 5.026, "mean_bond_length_angstrom": 1.928, "formation_energy_ev_per_atom": -3.359, "static_dielectric_constant": 10.714, "refractive_index": 1.777, "tauc_gap_ev": 5.941, "bulk_modulus_gpa": 115.192, "shear_modulus_gpa": 53.476, "electronic_dielectric_constant": 3.097, "hse06_gap_between_levels_at_gamma_ev": 5.52, "failures": [], "structure_from_the_learned_potential": {"cubic_cell_side_angstrom": 10.423, "positions_angstrom": {"Al": [[7.596, 3.634, 6.81], [2.182, 6.666, 6.251], [10.089, 5.985, 10.182], [0.757, 4.144, 1.411], [7.366, 2.823, 9.733], [3.984, 9.458, 9.563], [5.047, 3.0, 8.375], [9.4, 9.019, 8.46], [3.142, 5.727, 3.1], [0.673, 7.061, 1.85], [6.707, 0.07, 8.33], [0.488, 1.278, 3.099], [1.693, 7.774, 9.039], [2.646, 3.063, 3.606], [4.623, 6.399, 5.143], [5.775, 3.75, 4.478], [0.902, 9.844, 6.038], [3.216, 0.695, 1.512], [1.654, 0.288, 8.923], [5.431, 7.932, 7.248], [2.249, 2.355, 6.763], [8.146, 8.749, 6.177], [6.594, 8.582, 4.011], [7.426, 7.602, 1.308], [9.579, 6.445, 7.099], [0.247, 3.283, 8.958], [9.098, 9.414, 2.804], [1.618, 8.814, 3.63]], "Hf": [[7.886, 5.885, 4.535], [6.274, 0.457, 1.775], [7.241, 5.947, 9.375], [9.578, 0.96, 0.027], [10.351, 3.81, 5.589], [3.938, 5.976, 9.611]], "Lu": [[8.044, 1.17, 5.24], [8.424, 3.077, 2.574], [5.209, 3.944, 1.446], [4.232, 8.097, 1.821]], "O": [[9.682, 9.682, 6.72], [2.762, 9.612, 2.406], [8.14, 9.519, 4.331], [1.666, 8.303, 5.432], [7.159, 10.274, 6.661], [9.196, 5.442, 8.725], [6.399, 7.957, 5.659], [0.148, 7.635, 8.103], [1.798, 2.843, 5.1], [8.474, 5.067, 6.381], [10.282, 2.671, 1.563], [4.683, 6.789, 3.457], [4.469, 3.998, 9.714], [4.699, 1.762, 1.604], [3.8, 5.578, 1.306], [8.585, 6.991, 0.155], [5.492, 9.519, 3.13], [3.439, 7.845, 10.215], [5.095, 9.722, 0.568], [8.999, 2.614, 6.553], [9.762, 2.157, 4.13], [4.275, 3.658, 3.588], [6.694, 3.953, 8.261], [10.389, 8.263, 2.866], [6.058, 6.893, 0.474], [2.513, 6.345, 8.228], [9.947, 0.29, 1.983], [5.968, 5.284, 5.375], [3.868, 2.628, 7.224], [2.964, 0.424, 10.189], [0.193, 9.811, 9.549], [0.913, 7.231, 0.124], [2.519, 9.201, 8.412], [2.161, 1.723, 2.577], [3.991, 7.433, 6.389], [7.134, 1.513, 3.32], [7.107, 4.31, 0.29], [8.219, 10.244, 9.224], [10.171, 5.587, 1.609], [2.163, 7.185, 2.772], [1.632, 0.714, 7.078], [9.034, 2.663, 9.285], [7.402, 7.26, 3.07], [8.969, 7.29, 5.509], [0.981, 3.398, 7.403], [5.515, 6.499, 8.373], [7.646, 1.734, 0.77], [6.55, 2.756, 5.685], [8.032, 7.837, 7.859], [0.834, 4.5, 10.093], [1.923, 4.394, 2.707], [5.325, 9.342, 8.333], [6.748, 4.325, 3.105], [6.128, 1.663, 8.928], [9.299, 4.652, 3.977], [0.598, 5.715, 6.223], [3.004, 5.635, 4.96], [7.801, 9.312, 1.584], [0.853, 10.368, 4.304], [0.869, 1.758, 9.592]]}}, "structure_relaxed_by_dft": {"cubic_cell_side_angstrom": 10.409, "positions_angstrom": {"Al": [[7.582, 3.628, 6.825], [2.177, 6.642, 6.253], [10.14, 6.121, 10.015], [0.729, 4.187, 1.323], [7.357, 2.804, 9.72], [3.999, 9.455, 9.513], [5.044, 2.984, 8.356], [9.367, 8.934, 8.56], [3.116, 5.718, 3.092], [0.653, 7.032, 1.886], [6.719, 0.05, 8.333], [0.51, 1.231, 3.183], [1.738, 7.776, 9.08], [2.612, 3.074, 3.57], [4.595, 6.365, 5.133], [5.744, 3.743, 4.495], [0.948, 9.801, 6.087], [3.182, 0.703, 1.503], [1.642, 0.305, 8.908], [5.448, 7.882, 7.237], [2.226, 2.381, 6.742], [8.189, 8.735, 6.186], [6.62, 8.587, 4.015], [7.467, 7.616, 1.292], [9.508, 6.413, 7.105], [0.216, 3.314, 8.938], [9.098, 9.42, 2.805], [1.629, 8.789, 3.648]], "Hf": [[7.854, 5.88, 4.52], [6.26, 0.458, 1.755], [7.224, 5.918, 9.394], [9.584, 0.982, 0.041], [10.321, 3.828, 5.563], [3.879, 5.921, 9.582]], "Lu": [[7.997, 1.203, 5.196], [8.409, 3.127, 2.508], [5.203, 3.959, 1.465], [4.242, 8.062, 1.802]], "O": [[9.761, 9.527, 6.82], [2.761, 9.606, 2.411], [8.162, 9.529, 4.336], [1.686, 8.271, 5.45], [7.236, 10.26, 6.676], [9.127, 5.341, 8.725], [6.414, 7.962, 5.654], [0.075, 7.447, 8.354], [1.777, 2.841, 5.07], [8.442, 5.053, 6.352], [10.208, 2.734, 1.403], [4.673, 6.736, 3.446], [4.487, 3.973, 9.713], [4.668, 1.755, 1.59], [3.763, 5.591, 1.29], [8.606, 7.083, 0.071], [5.506, 9.485, 3.107], [3.488, 7.83, 10.141], [5.116, 9.701, 0.53], [8.979, 2.618, 6.511], [9.747, 2.181, 4.087], [4.251, 3.649, 3.579], [6.674, 3.943, 8.274], [10.382, 8.269, 2.881], [6.094, 6.853, 0.519], [2.494, 6.349, 8.189], [9.944, 0.331, 2.017], [5.942, 5.274, 5.399], [3.844, 2.685, 7.202], [2.968, 0.414, 10.161], [0.206, 9.798, 9.57], [1.024, 7.258, 0.207], [2.488, 9.194, 8.37], [2.111, 1.732, 2.553], [3.999, 7.4, 6.384], [7.069, 1.566, 3.288], [7.126, 4.267, 0.335], [8.196, 10.168, 9.262], [10.109, 5.608, 1.527], [2.151, 7.179, 2.805], [1.642, 0.735, 7.069], [9.006, 2.622, 9.225], [7.426, 7.275, 3.059], [8.963, 7.271, 5.497], [0.947, 3.405, 7.373], [5.495, 6.465, 8.389], [7.634, 1.7, 0.745], [6.511, 2.758, 5.711], [8.025, 7.759, 7.838], [0.89, 4.574, 10.0], [1.887, 4.398, 2.66], [5.327, 9.321, 8.284], [6.728, 4.359, 3.141], [6.125, 1.645, 8.9], [9.292, 4.681, 3.947], [0.572, 5.729, 6.237], [2.973, 5.608, 4.951], [7.806, 9.327, 1.592], [0.87, 10.334, 4.358], [0.876, 1.783, 9.557]]}}, "run_times": ["melt and quench on the learned potential PET-MAD-S 1.6 (with VASP's single points, to correct its pressure), 6 runs (98 to 103 atoms): 9,062 to 15,323 s each on 4 vCPUs (AMD EPYC).", "r²SCAN+rVV10 relaxation in VASP, 6 runs (98 to 103 atoms): 508 to 4,377 s each on 16 vCPUs (AMD EPYC, Intel Xeon).", "r²SCAN response to a field in VASP, 4 runs (98 to 101 atoms): 817 to 2,065 s each on 16 vCPUs (AMD EPYC, Intel Xeon).", "r²SCAN+rVV10 force constants in VASP, 4 runs (98 to 101 atoms): 532 to 788 s each on 16 vCPUs (AMD EPYC, Intel Xeon).", "r²SCAN+rVV10 elastic constants in VASP, 6 runs (98 to 103 atoms): 774 to 1,332 s each on 16 vCPUs (AMD EPYC, Intel Xeon).", "HSE06 levels in VASP, 4 runs (98 to 101 atoms): 236 to 289 s each on 16 vCPUs (AMD EPYC).", "r²SCAN optical spectrum in VASP, 4 runs (98 to 101 atoms): 398 to 541 s each on 16 vCPUs (AMD EPYC, Intel Xeon)."]}